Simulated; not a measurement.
{"formula": "La5Mg4Zn", "space_group": "P4/mmm", "property": "orbital make-up of the electronic states", "method": {"name": "r²SCAN, with Löwdin's projections of the states", "program": "our DFT code", "known_error": "In our tests on 61 crystals, our DFT code and VASP agreed within 0.05 eV on a centre and 1 point on a share nine times in ten, but another choice of orbitals often changes a share by 10 to 60% of itself, and typically moves a centre by 0.1 eV, or by 0.3 for an early metal's d and 0.7 for a metal's p."}, "notes": ["Our DFT code projects the states on free atoms' orbitals, made orthogonal by Löwdin's method, and our own script averages over energy, so counts and shares are approximate.", "A shell's centre is the mean energy of the middle 80% of its filled states, over all its element's atoms, and its marks are the means around their 10% and 90% points. Its count includes its share of the bonds, so a formally empty shell has one too.", "In our tests against measurement (in arXiv:1505.05245 and arXiv:2007.11150), r²SCAN put the d states of Zn and Cd 1.6 to 3.2 eV too high.", "Energies are from the Fermi level, and states are counted down to −12 eV, or −17 for La 5d and Zn 3d. A shell may have gaps between its marks, so its centre is a mean and needn't be a level. Weight in a distant band can pull a mark far out, and the centre too.", "Densities of states are of both spins, and are converged to about 5%, except beside narrow peaks and in dips. Those at the Fermi level are averaged over about 0.1 eV, so beside a steep edge they take in its tail.", "The rest of the states lies in shells that aren't named, such as most elements' outer s, or in no orbital, as between the atoms. Most metals' empty p shells aren't projected on, so their neighbours' counts and shares take in part of that weight.", "The d shell of La is wide enough to take in part of the neighbours' states, so its weight in the filled states and at the Fermi level can be too high.", "The f shell of La is empty in the free atom, so its count is mixed in from other states, and its weight in the filled states and at the Fermi level depends much on the projection."], "caution": "The crystal's structure or ground state is in some doubt; see the notes after the results.", "values": {"filled_shells": {"La 5d": {"electrons_per_atom": 2.7, "centre_eV": -1.15, "lower_mark_eV": -3.0, "upper_mark_eV": -0.2}, "La 4f": {"electrons_per_atom": 0.1, "centre_eV": -0.67, "lower_mark_eV": -2.2, "upper_mark_eV": -0.1}, "Zn 3d": {"electrons_per_atom": 9.9, "centre_eV": -7.09, "lower_mark_eV": -7.1, "upper_mark_eV": -7.0}}, "states_at_the_fermi_level_per_eV_per_atom": 0.87, "mean_states_per_eV_per_atom_in_ranges_from_the_fermi_level": {"−1.5 to 0 eV": 0.92, "−0.3 to 0 eV": 0.96, "0 to 0.3 eV": 0.95, "0 to 1.5 eV": 1.08}, "shares_at_the_fermi_level_percent": {"La 5d": 74, "La 4f": 7, "the rest": 19}, "states_at_the_fermi_level_per_eV_per_atom_of_its_element": {"La 5d": 1.29, "La 4f": 0.11, "Zn 3d": 0.014}}, "structure": {"cell": {"a": 3.909, "c": 19.944}, "sites": [["La", "1a", 0, 0, 0], ["La", "2g", 0, 0, 0.2039], ["La", "2g", 0, 0, 0.4146], ["Mg", "2h", 0.5, 0.5, 0.102], ["Mg", "2h", 0.5, 0.5, 0.3069], ["Zn", "1d", 0.5, 0.5, 0.5]], "relaxed_in": "r²SCAN", "starting_structure": "a calculated one from the Alexandria database"}, "ground_state": {"method": "r²SCAN", "program": "our DFT code", "energy_above_hull_meV_per_atom": 2, "magnetic_order": "ferrimagnetic", "kind_of_order_is_decided_in_this_method": false}, "notes_on_the_results": {"notes": ["Within 1.5 eV of the Fermi level the density of states, per eV and atom and averaged over about 0.1 eV, is highest (1.71) at +1.10 eV. Within 1.5 eV of the Fermi level it is lowest (0.41) at the lower end of that range.", "The remaining notes are on the crystal's structure and ground state.", "The magnetic order is undecided, since the lowest states are too close to rank with confidence. DFT often gives a metal weak moments that the real one lacks, so this one's may not be real."]}, "run_times": {"this_property": ["Our DFT code, r²SCAN single point with density of states (10 atoms, 243 k-points, 1,156-point k-mesh for the density of states, spin-polarised): 63 s on 16 vCPUs (AMD EPYC)."]}}